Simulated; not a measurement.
{"formula": "ZrTi5Co6", "space_group": "Cmmm", "property": "Bader charges", "method": {"name": "r²SCAN, with Bader's analysis of the density", "program": "our DFT code", "known_error": "In our tests on over 100 crystals, our DFT code's and VASP's mean charges of an element differed by 0.01 e in the median, and by about 0.3 e at most, in perchlorates, where our DFT code's match a calculation with all the electrons."}, "notes": ["A Bader charge is not an oxidation state: in a salt it's usually smaller, and in an alloy it also counts how the atoms share the space.", "Our own script averages the atoms' charges, and gives any maximum of the density on a bond between two like atoms of a non-metal or metalloid to those atoms.", "Electrons between the atoms, as in an electride, count as an atom's unless the density has a maximum there.", "The remaining notes are on the crystal's structure and ground state.", "r²SCAN puts the magnetic metals Cr, Fe and Co too low in energy beside many of their compounds, so one that has been made can seem unstable, most of all where that element is among its competing phases.", "r²SCAN can give a metal moments that are too large, or that the real one lacks, and can choose the wrong order."], "values": {"mean_charges_e": {"Zr": 1.36, "Ti": 1.31, "Co": -1.32}, "mean_basin_volumes_Å3": {"Zr": 13.3, "Ti": 10.1, "Co": 17.1}}, "structure": {"cell": {"a": 4.276, "b": 12.845, "c": 6.067}, "sites": [["Zr", "2a", 0, 0, 0], ["Ti", "2d", 0, 0, 0.5], ["Ti", "4i", 0, 0.3298, 0], ["Ti", "4j", 0, 0.3337, 0.5], ["Co", "4l", 0, 0.5, 0.2617], ["Co", "8n", 0, 0.1706, 0.2559]], "relaxed_in": "r²SCAN", "starting_structure": "a calculated one from the Alexandria database"}, "ground_state": {"method": "r²SCAN", "program": "our DFT code", "energy_above_hull_meV_per_atom": 23, "magnetic_order": "ferromagnetic"}, "run_times": {"this_property": ["Our DFT code, r²SCAN single point with Bader charges (12 atoms, 576 k-points, spin-polarised): 44 s on 16 vCPUs (AMD EPYC)."]}}